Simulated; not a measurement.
{"formula": "YBiTe3", "space_group": "R3m", "property": "band gap", "method": {"name": "HSE06, without phonons or spin–orbit coupling, but for the values that name the coupling", "program": "dft", "known_error": "In our tests on 56 compounds of Tl, Pb or Bi, HSE06 without spin–orbit coupling missed the measured gap by 0.5 eV on average, and was usually too wide."}, "notes": ["The change that spin–orbit coupling makes to the gap is from HSE06 made self-consistent with it.", "The gap with the coupling is the one to compare with measurement.", "In our tests on 16 gaps under 4 eV, HSE06 with the coupling was 0.2 eV narrower than measured on average, and it can be 1 eV narrower in an ionic crystal.", "Coordinates of k are in the reciprocal axes of the conventional cell.", "The remaining notes are on the crystal's structure and ground state.", "The ground state's two gaps alone don't show whether spin–orbit coupling has inverted the bands."], "caution": "Some of these results are doubtful; see the notes after them.", "structure": {"cell": {"a": 4.367, "c": 31.336}, "sites": [["Y", "3a", 0, 0, 0], ["Bi", "3a", 0, 0, 0.2024], ["Te", "3a", 0, 0, 0.385], ["Te", "3a", 0, 0, 0.6053], ["Te", "3a", 0, 0, 0.8155]], "relaxed_in": "r²SCAN+rVV10", "starting_structure": "a calculated one from the Materials Project"}, "values": {"band_gap_eV": 1.41, "gap_type": "direct", "valence_top_at": "zone-boundary point k = (0, 0, 1.5)", "conduction_bottom_at": "zone-boundary point k = (0, 0, 1.5)", "least_direct_gap_eV": 1.41, "band_gap_with_spin_orbit_eV": 0.13, "least_direct_gap_with_spin_orbit_eV": 0.13}, "ground_state": {"method": "r²SCAN+rVV10", "program": "dft", "energy_above_hull_meV_per_atom": 26, "band_gap_eV": 1.26, "band_gap_with_spin_orbit_eV": 0.1, "magnetic_order": "none"}, "notes_on_the_results": {"notes": ["In so narrow a gap the coupling may have inverted the bands, which this calculation doesn't check."]}, "run_times": {"this_property": ["HSE06 single point with band energies (5 atoms, 100 k-points, bands at 3 k-points): 21 s on 16 vCPUs (AMD EPYC).", "HSE06+SOC single point with band energies, 5 runs (5 atoms, 100 k-points): from 4.3 min (bands at 3 k-points) to 10 min (bands at 18 k-points) on 16 vCPUs (AMD EPYC), summing to 30 min.", "Together these used 8.0 vCPU-hours."]}}